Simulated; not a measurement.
{"material": "amorphous Nb₀.₉Si₀.₁O₂.₄₅ on GaN", "family": "amorphous insulators on GaN and silicon carbide", "design": {"channel": "GaN", "host": "Nb", "guest": "Si", "share": 0.1, "nitrogen": 0}, "what": "one periodic stack of amorphous Nb₀.₉Si₀.₁O₂.₄₅ and GaN(0001), with two interfaces", "formula": "Ga120Nb28H18N120O85Si3", "method": "Quenched from the melt with the learned potential PET-MAD, and partly relaxed in r²SCAN with the channel's inner planes held. The barriers use this stack's line-up, HSE06 edges for the channel, and dielectric-dependent PBE0 edges for the vibrating glass. The channel is two mirrored halves, whose backs are capped with hydrogen and face each other across a gap.", "check_against_measurements": {"summary": "Barriers for holes were compared with 18 photoemission values from three groups, mostly of simple oxides on GaN. A change of insulator within one group's values was 0.63 eV off, against 1.03 eV for predicting no change, but among the metal oxides alone it was hardly better than predicting no change. Barriers for electrons failed the same check (1.6 eV off, no better than no change), and oxynitrides, the interface's own dipole and the other properties are unchecked.", "properties": {"barrier for holes": {"bar": "missed, with an error in a change of 0.63 eV, where 0.5 was allowed and predicting no change gives 1.03", "least_change_taken_as_resolved": "0.65 eV"}}, "failed": {"barrier for electrons": "an error in a change of 1.63 eV, against a bar of 0.50 and 1.60 for predicting no change"}}, "known_limit": "Against 12 measured cases on GaN and SiC, ten of this method's conduction edges were within about 0.8 eV, as often high as low. MgO's was about 3 eV too low, and that of an oxide of Al and Ti 1.5 eV too high. So a change in the barrier for electrons between insulators was no better than predicting none.", "caveats": ["By our own rule, a cell is partly crystallised if its cations' strongest Bragg peak is over half a perfect crystal's. Glassy ones have 0.15 to 0.4 of it, and some lie between.", "The hybrid's gaps of these glasses can miss those of real films by about 2 eV either way. Silica's is 9.9 eV against a measured 8.9 (Afanas'ev and Stesmans, 2000), and MgO's barriers on GaN are 2.3 eV for holes and 0.1 for electrons, against a measured 1.2 and 2.8 (Supardan and colleagues, 2019)."], "quench_ps": 13.8, "partly_crystallised": false, "strongest_bragg_peak_of_the_cations": 0.263, "barriers_ev": {"electrons": 0.502, "holes": 1.564}, "r2scan_gap_at_one_k_point_ev": 2.242, "largest_force_left_ev_angstrom": 0.114, "structure_from_learned_potential": {"lattice_angstrom": [[9.567, 5.524, 0.0], [-9.567, 5.524, 0.0], [0.0, 0.0, 49.819]], "sites_fractional": [["Ga", 0.0001, 0.5006, 0.5609], ["Ga", 0.1686, 0.8342, 0.5629], ["Ga", 0.9999, 0.0013, 0.5635], ["Ga", 0.1623, 0.3308, 0.5647], ["Ga", 0.3362, 0.6701, 0.5652], ["Ga", 0.3355, 0.1694, 0.5607], ["Ga", 0.5046, 0.5009, 0.5643], ["Ga", 0.6651, 0.8332, 0.5643], ["Ga", 0.5014, 0.004, 0.5623], ["Ga", 0.6685, 0.3323, 0.5631], ["Ga", 0.835, 0.6707, 0.562], ["Ga", 0.8301, 0.1664, 0.5635], ["N", 0.1699, 0.6685, 0.5509], ["N", 0.3336, 0.0005, 0.5495], ["N", 0.1658, 0.1685, 0.5502], ["N", 0.3338, 0.4994, 0.5529], ["N", 0.5001, 0.8351, 0.5506], ["N", 0.5032, 0.335, 0.5501], ["N", 0.6665, 0.6691, 0.5502], ["N", 0.8327, 1.0, 0.5516], ["N", 0.6684, 0.1691, 0.5493], ["N", 0.8332, 0.5017, 0.5499], ["N", 0.0022, 0.8358, 0.5502], ["N", 0.9985, 0.3313, 0.5497], ["Ga", 0.1679, 0.6674, 0.5113], ["Ga", 0.3336, 0.9998, 0.5107], ["Ga", 0.166, 0.1671, 0.5111], ["Ga", 0.3332, 0.4997, 0.5123], ["Ga", 0.5001, 0.8334, 0.5115], ["Ga", 0.501, 0.3341, 0.511], ["Ga", 0.6663, 0.6671, 0.5113], ["Ga", 0.833, 0.9999, 0.5117], ["Ga", 0.6672, 0.1673, 0.5108], ["Ga", 0.8329, 0.4999, 0.5109], ["Ga", 0.0005, 0.8339, 0.5111], ["Ga", 0.9998, 0.3323, 0.511], ["N", 0.0, 0.5, 0.4982], ["N", 0.1667, 0.8333, 0.4982], ["N", 0.0, 0.0, 0.4982], ["N", 0.1667, 0.3333, 0.4982], ["N", 0.3333, 0.6667, 0.4982], ["N", 0.3333, 0.1667, 0.4982], ["N", 0.5, 0.5, 0.4982], ["N", 0.6667, 0.8333, 0.4982], ["N", 0.5, 0.0, 0.4982], ["N", 0.6667, 0.3333, 0.4982], ["N", 0.8333, 0.6667, 0.4982], ["N", 0.8333, 0.1667, 0.4982], ["Ga", 0.0, 0.5, 0.4589], ["Ga", 0.1667, 0.8333, 0.4589], ["Ga", 0.0, 0.0, 0.4589], ["Ga", 0.1667, 0.3333, 0.4589], ["Ga", 0.3333, 0.6667, 0.4589], ["Ga", 0.3333, 0.1667, 0.4589], ["Ga", 0.5, 0.5, 0.4589], ["Ga", 0.6667, 0.8333, 0.4589], ["Ga", 0.5, 0.0, 0.4589], ["Ga", 0.6667, 0.3333, 0.4589], ["Ga", 0.8333, 0.6667, 0.4589], ["Ga", 0.8333, 0.1667, 0.4589], ["N", 0.1667, 0.6667, 0.4461], ["N", 0.3333, 1.0, 0.4461], ["N", 0.1667, 0.1667, 0.4461], ["N", 0.3333, 0.5, 0.4461], ["N", 0.5, 0.8333, 0.4461], ["N", 0.5, 0.3333, 0.4461], ["N", 0.6667, 0.6667, 0.4461], ["N", 0.8333, 1.0, 0.4461], ["N", 0.6667, 0.1667, 0.4461], ["N", 0.8333, 0.5, 0.4461], ["N", 0.0, 0.8333, 0.4461], ["N", 1.0, 0.3333, 0.4461], ["Ga", 0.1667, 0.6667, 0.4068], ["Ga", 0.3333, 1.0, 0.4068], ["Ga", 0.1667, 0.1667, 0.4068], ["Ga", 0.3333, 0.5, 0.4068], ["Ga", 0.5, 0.8333, 0.4068], ["Ga", 0.5, 0.3333, 0.4068], ["Ga", 0.6667, 0.6667, 0.4068], ["Ga", 0.8333, 1.0, 0.4068], ["Ga", 0.6667, 0.1667, 0.4068], ["Ga", 0.8333, 0.5, 0.4068], ["Ga", 0.0, 0.8333, 0.4068], ["Ga", 1.0, 0.3333, 0.4068], ["N", 0.0, 0.5, 0.3939], ["N", 0.1667, 0.8333, 0.3939], ["N", 0.0, 0.0, 0.3939], ["N", 0.1667, 0.3333, 0.3939], ["N", 0.3333, 0.6667, 0.3939], ["N", 0.3333, 0.1667, 0.3939], ["N", 0.5, 0.5, 0.3939], ["N", 0.6667, 0.8333, 0.3939], ["N", 0.5, 0.0, 0.3939], ["N", 0.6667, 0.3333, 0.3939], ["N", 0.8333, 0.6667, 0.3939], ["N", 0.8333, 0.1667, 0.3939], ["Ga", 0.0, 0.5, 0.3547], ["Ga", 0.1667, 0.8333, 0.3547], ["Ga", 0.0, 0.0, 0.3547], ["Ga", 0.1667, 0.3333, 0.3547], ["Ga", 0.3333, 0.6667, 0.3547], ["Ga", 0.3333, 0.1667, 0.3547], ["Ga", 0.5, 0.5, 0.3547], ["Ga", 0.6667, 0.8333, 0.3547], ["Ga", 0.5, 0.0, 0.3547], ["Ga", 0.6667, 0.3333, 0.3547], ["Ga", 0.8333, 0.6667, 0.3547], ["Ga", 0.8333, 0.1667, 0.3547], ["N", 0.1667, 0.6667, 0.3418], ["N", 0.3333, 1.0, 0.3418], ["N", 0.1667, 0.1667, 0.3418], ["N", 0.3333, 0.5, 0.3418], ["N", 0.5, 0.8333, 0.3418], ["N", 0.5, 0.3333, 0.3418], ["N", 0.6667, 0.6667, 0.3418], ["N", 0.8333, 1.0, 0.3418], ["N", 0.6667, 0.1667, 0.3418], ["N", 0.8333, 0.5, 0.3418], ["N", 0.0, 0.8333, 0.3418], ["N", 1.0, 0.3333, 0.3418], ["H", 0.3333, 1.0, 0.3213], ["H", 0.1667, 0.1667, 0.3213], ["H", 0.3333, 0.5, 0.3213], ["H", 0.5, 0.8333, 0.3213], ["H", 0.6667, 0.6667, 0.3213], ["H", 0.6667, 0.1667, 0.3213], ["H", 0.8333, 0.5, 0.3213], ["H", 0.0, 0.8333, 0.3213], ["H", 1.0, 0.3333, 0.3213], ["Ga", 0.0026, 0.504, 0.9974], ["Ga", 0.1688, 0.8402, 0.9968], ["Ga", 0.0063, 0.0067, 0.0009], ["Ga", 0.1721, 0.3368, 0.0003], ["Ga", 0.3398, 0.6712, 0.0001], ["Ga", 0.3383, 0.1687, 0.0011], ["Ga", 0.5024, 0.5012, 0.0014], ["Ga", 0.6761, 0.839, 0.0019], ["Ga", 0.5054, 0.0021, 0.0], ["Ga", 0.6695, 0.335, 0.0031], ["Ga", 0.8325, 0.6678, 0.001], ["Ga", 0.8344, 0.1664, 0.9997], ["N", 0.1697, 0.6721, 0.0104], ["N", 0.336, 0.9989, 0.0125], ["N", 0.1738, 0.1726, 0.0139], ["N", 0.3359, 0.5049, 0.0134], ["N", 0.5059, 0.8366, 0.013], ["N", 0.5024, 0.3353, 0.0144], ["N", 0.6671, 0.6682, 0.014], ["N", 0.842, 0.007, 0.0142], ["N", 0.6705, 0.167, 0.014], ["N", 0.8387, 0.5036, 0.0127], ["N", 0.0021, 0.8355, 0.0122], ["N", 0.0024, 0.337, 0.0109], ["Ga", 0.1669, 0.6678, 0.0508], ["Ga", 0.3334, 0.9992, 0.0517], ["Ga", 0.1678, 0.1677, 0.0525], ["Ga", 0.3337, 0.5007, 0.0522], ["Ga", 0.5007, 0.8338, 0.0521], ["Ga", 0.4997, 0.3333, 0.0528], ["Ga", 0.6665, 0.6667, 0.0526], ["Ga", 0.8349, 0.0014, 0.0526], ["Ga", 0.6671, 0.1658, 0.0525], ["Ga", 0.8349, 0.5008, 0.0521], ["Ga", 0.001, 0.8339, 0.0516], ["Ga", 0.0001, 0.3339, 0.0512], ["N", 0.0, 0.5, 0.065], ["N", 0.1667, 0.8333, 0.065], ["N", 0.0, 0.0, 0.065], ["N", 0.1667, 0.3333, 0.065], ["N", 0.3333, 0.6667, 0.065], ["N", 0.3333, 0.1667, 0.065], ["N", 0.5, 0.5, 0.065], ["N", 0.6667, 0.8333, 0.065], ["N", 0.5, 0.0, 0.065], ["N", 0.6667, 0.3333, 0.065], ["N", 0.8333, 0.6667, 0.065], ["N", 0.8333, 0.1667, 0.065], ["Ga", 0.0, 0.5, 0.1043], ["Ga", 0.1667, 0.8333, 0.1043], ["Ga", 0.0, 0.0, 0.1043], ["Ga", 0.1667, 0.3333, 0.1043], ["Ga", 0.3333, 0.6667, 0.1043], ["Ga", 0.3333, 0.1667, 0.1043], ["Ga", 0.5, 0.5, 0.1043], ["Ga", 0.6667, 0.8333, 0.1043], ["Ga", 0.5, 0.0, 0.1043], ["Ga", 0.6667, 0.3333, 0.1043], ["Ga", 0.8333, 0.6667, 0.1043], ["Ga", 0.8333, 0.1667, 0.1043], ["N", 0.1667, 0.6667, 0.1171], ["N", 0.3333, 1.0, 0.1171], ["N", 0.1667, 0.1667, 0.1171], ["N", 0.3333, 0.5, 0.1171], ["N", 0.5, 0.8333, 0.1171], ["N", 0.5, 0.3333, 0.1171], ["N", 0.6667, 0.6667, 0.1171], ["N", 0.8333, 1.0, 0.1171], ["N", 0.6667, 0.1667, 0.1171], ["N", 0.8333, 0.5, 0.1171], ["N", 0.0, 0.8333, 0.1171], ["N", 1.0, 0.3333, 0.1171], ["Ga", 0.1667, 0.6667, 0.1564], ["Ga", 0.3333, 1.0, 0.1564], ["Ga", 0.1667, 0.1667, 0.1564], ["Ga", 0.3333, 0.5, 0.1564], ["Ga", 0.5, 0.8333, 0.1564], ["Ga", 0.5, 0.3333, 0.1564], ["Ga", 0.6667, 0.6667, 0.1564], ["Ga", 0.8333, 1.0, 0.1564], ["Ga", 0.6667, 0.1667, 0.1564], ["Ga", 0.8333, 0.5, 0.1564], ["Ga", 0.0, 0.8333, 0.1564], ["Ga", 1.0, 0.3333, 0.1564], ["N", 0.0, 0.5, 0.1692], ["N", 0.1667, 0.8333, 0.1692], ["N", 0.0, 0.0, 0.1692], ["N", 0.1667, 0.3333, 0.1692], ["N", 0.3333, 0.6667, 0.1692], ["N", 0.3333, 0.1667, 0.1692], ["N", 0.5, 0.5, 0.1692], ["N", 0.6667, 0.8333, 0.1692], ["N", 0.5, 0.0, 0.1692], ["N", 0.6667, 0.3333, 0.1692], ["N", 0.8333, 0.6667, 0.1692], ["N", 0.8333, 0.1667, 0.1692], ["Ga", 0.0, 0.5, 0.2085], ["Ga", 0.1667, 0.8333, 0.2085], ["Ga", 0.0, 0.0, 0.2085], ["Ga", 0.1667, 0.3333, 0.2085], ["Ga", 0.3333, 0.6667, 0.2085], ["Ga", 0.3333, 0.1667, 0.2085], ["Ga", 0.5, 0.5, 0.2085], ["Ga", 0.6667, 0.8333, 0.2085], ["Ga", 0.5, 0.0, 0.2085], ["Ga", 0.6667, 0.3333, 0.2085], ["Ga", 0.8333, 0.6667, 0.2085], ["Ga", 0.8333, 0.1667, 0.2085], ["N", 0.1667, 0.6667, 0.2214], ["N", 0.3333, 1.0, 0.2214], ["N", 0.1667, 0.1667, 0.2214], ["N", 0.3333, 0.5, 0.2214], ["N", 0.5, 0.8333, 0.2214], ["N", 0.5, 0.3333, 0.2214], ["N", 0.6667, 0.6667, 0.2214], ["N", 0.8333, 1.0, 0.2214], ["N", 0.6667, 0.1667, 0.2214], ["N", 0.8333, 0.5, 0.2214], ["N", 0.0, 0.8333, 0.2214], ["N", 1.0, 0.3333, 0.2214], ["H", 0.3333, 1.0, 0.2419], ["H", 0.1667, 0.1667, 0.2419], ["H", 0.3333, 0.5, 0.2419], ["H", 0.5, 0.8333, 0.2419], ["H", 0.6667, 0.6667, 0.2419], ["H", 0.6667, 0.1667, 0.2419], ["H", 0.8333, 0.5, 0.2419], ["H", 0.0, 0.8333, 0.2419], ["H", 1.0, 0.3333, 0.2419], ["O", 0.6771, 0.6123, 0.9111], ["Nb", 0.9851, 0.3434, 0.6184], ["Nb", 0.8874, 0.5196, 0.7766], ["O", 0.7678, 0.5261, 0.7445], ["Nb", 0.1798, 0.0131, 0.6148], ["O", 0.8114, 0.2782, 0.6454], ["O", 0.3582, 0.7604, 0.657], ["O", 0.8597, 0.2656, 0.8552], ["O", 0.7435, 0.3152, 0.7778], ["O", 0.5185, 0.0953, 0.873], ["O", 0.5234, 0.0431, 0.5981], ["Nb", 0.9558, 0.5041, 0.6685], ["O", 0.6052, 0.8005, 0.9262], ["O", 0.9416, 0.0738, 0.8598], ["O", 0.9588, 0.4627, 0.8065], ["Nb", 0.1717, 0.1521, 0.8674], ["Nb", 0.8215, 0.281, 0.818], ["O", 0.5034, 0.2934, 0.766], ["O", 0.6074, 0.9718, 0.6419], ["O", 0.4329, 0.155, 0.8188], ["O", 0.1117, 0.9733, 0.8447], ["O", 0.2552, 0.0086, 0.7387], ["O", 0.1146, 0.9843, 0.8936], ["O", 0.2306, 0.1942, 0.9246], ["O", 0.1408, 0.8325, 0.786], ["Nb", 0.139, 0.0021, 0.9382], ["O", 0.6513, 0.5098, 0.6534], ["O", 0.1599, 0.8729, 0.9601], ["O", 0.4633, 0.8816, 0.9085], ["O", 0.1331, 0.5973, 0.6904], ["O", 0.6986, 0.6625, 0.696], ["O", 0.3956, 0.3274, 0.6672], ["O", 0.5145, 0.1829, 0.6469], ["Nb", 0.5393, 0.1604, 0.7879], ["O", 0.6478, 0.3022, 0.9672], ["O", 0.4044, 0.5928, 0.6955], ["O", 0.9172, 0.1856, 0.8039], ["O", 0.0044, 0.4868, 0.5976], ["O", 0.6498, 0.1092, 0.8094], ["O", 0.9764, 0.7011, 0.6802], ["Nb", 0.3277, 0.7106, 0.6917], ["O", 0.2806, 0.869, 0.8743], ["O", 0.2074, 0.3553, 0.9638], ["Nb", 0.5195, 0.5213, 0.6768], ["Nb", 0.0017, 0.8286, 0.8114], ["O", 0.9317, 0.8774, 0.9279], ["O", 0.0661, 0.4295, 0.6514], ["O", 0.0368, 0.5987, 0.755], ["O", 0.3653, 0.2386, 0.867], ["O", 0.6904, 0.3434, 0.8303], ["O", 0.8338, 0.6679, 0.599], ["O", 0.3539, 0.0378, 0.9181], ["Si", 0.6597, 0.4601, 0.9066], ["O", 0.1633, 0.2254, 0.8337], ["O", 0.1819, 0.8616, 0.6001], ["Nb", 0.9915, 0.5295, 0.923], ["O", 0.3196, 0.163, 0.5978], ["O", 0.3845, 0.1009, 0.693], ["O", 0.8156, 0.0699, 0.9096], ["O", 0.8647, 0.8769, 0.8213], ["Nb", 0.6056, 0.3553, 0.7346], ["O", 0.2725, 0.7953, 0.7282], ["Nb", 0.7064, 0.5103, 0.6174], ["Nb", 0.6407, 0.1408, 0.6273], ["O", 0.0007, 0.5186, 0.96], ["O", 0.5503, 0.4966, 0.5999], ["O", 0.5229, 0.0085, 0.9626], ["O", 0.5175, 0.6437, 0.6481], ["O", 0.0577, 0.0485, 0.9654], ["O", 0.8166, 0.1792, 0.6009], ["O", 0.4906, 0.4807, 0.965], ["Nb", 0.85, 0.6462, 0.7068], ["O", 0.4813, 0.9076, 0.7025], ["O", 0.0106, 0.6911, 0.8995], ["O", 0.807, 0.1344, 0.963], ["O", 0.5192, 0.3426, 0.9233], ["O", 0.2016, 0.6407, 0.9182], ["O", 0.0199, 0.0015, 0.6009], ["Nb", 0.3852, 0.695, 0.9266], ["O", 0.2337, 0.0642, 0.6513], ["O", 0.1232, 0.27, 0.8874], ["O", 0.7983, 0.664, 0.9649], ["O", 0.9709, 0.7879, 0.7324], ["Nb", 0.7556, 0.7541, 0.9387], ["O", 0.5194, 0.4144, 0.7119], ["Nb", 0.9899, 0.0807, 0.8182], ["O", 0.353, 0.1605, 0.9641], ["Nb", 0.6792, 0.0097, 0.9389], ["O", 0.012, 0.7191, 0.8414], ["O", 0.074, 0.0214, 0.7939], ["O", 0.3591, 0.694, 0.6021], ["Nb", 0.5321, 0.2442, 0.8524], ["O", 0.4638, 0.0177, 0.764], ["Nb", 0.4258, 0.0145, 0.7217], ["Si", 0.3858, 0.1744, 0.6646], ["O", 0.3708, 0.5205, 0.9173], ["O", 0.8177, 0.4569, 0.6974], ["Nb", 0.5045, 0.7771, 0.6269], ["O", 0.7958, 0.4649, 0.9198], ["O", 0.1154, 0.3075, 0.6013], ["O", 0.6428, 0.8216, 0.6011], ["O", 0.3698, 0.6913, 0.963], ["Nb", 0.5201, 0.1852, 0.9429], ["Nb", 0.1417, 0.8246, 0.7482], ["Nb", 0.9283, 0.2028, 0.884], ["O", 0.6034, 0.1902, 0.7248], ["Nb", 0.095, 0.8242, 0.8726], ["O", 0.6381, 0.1472, 0.9218], ["Nb", 0.3443, 0.3729, 0.9406], ["Si", 0.4078, 0.9758, 0.8943], ["O", 0.7241, 0.8709, 0.9662], ["O", 0.6333, 0.4039, 0.8763], ["O", 0.9736, 0.3722, 0.9069], ["O", 0.6845, 0.342, 0.6012], ["O", 0.865, 0.6574, 0.7939], ["O", 0.8955, 0.548, 0.639]]}, "structure_after_r2scan": {"lattice_angstrom": [[9.567, 5.524, 0.0], [-9.567, 5.524, 0.0], [0.0, 0.0, 49.819]], "sites_fractional": [["Ga", 0.9991, 0.4991, 0.5609], ["Ga", 0.1674, 0.8332, 0.5627], ["Ga", 0.9989, 0.9998, 0.5632], ["Ga", 0.1612, 0.3293, 0.5644], ["Ga", 0.3355, 0.669, 0.565], ["Ga", 0.3339, 0.1676, 0.5608], ["Ga", 0.503, 0.4994, 0.5641], ["Ga", 0.6639, 0.8313, 0.5645], ["Ga", 0.5004, 0.0031, 0.5624], ["Ga", 0.6671, 0.3311, 0.5632], ["Ga", 0.8333, 0.6687, 0.5622], ["Ga", 0.8289, 0.1651, 0.5635], ["N", 0.1691, 0.6674, 0.5508], ["N", 0.3328, 0.9995, 0.5495], ["N", 0.1648, 0.1671, 0.55], ["N", 0.3326, 0.4984, 0.5526], ["N", 0.4997, 0.8346, 0.5506], ["N", 0.5018, 0.3333, 0.5501], ["N", 0.6654, 0.6678, 0.5502], ["N", 0.8313, 0.9986, 0.5515], ["N", 0.6674, 0.1683, 0.5494], ["N", 0.832, 0.5002, 0.5499], ["N", 0.0006, 0.834, 0.5501], ["N", 0.9972, 0.3299, 0.5496], ["Ga", 0.1679, 0.6673, 0.5113], ["Ga", 0.3335, 0.9998, 0.5108], ["Ga", 0.166, 0.167, 0.5111], ["Ga", 0.3331, 0.4997, 0.5123], ["Ga", 0.5001, 0.8334, 0.5116], ["Ga", 0.5009, 0.3338, 0.511], ["Ga", 0.6663, 0.6671, 0.5113], ["Ga", 0.8327, 0.9997, 0.5117], ["Ga", 0.6671, 0.1673, 0.5108], ["Ga", 0.8326, 0.4998, 0.511], ["Ga", 0.0001, 0.8335, 0.5111], ["Ga", 0.9996, 0.3321, 0.511], ["N", 0.0, 0.5, 0.4982], ["N", 0.1667, 0.8333, 0.4982], ["N", 0.0, 0.0, 0.4982], ["N", 0.1667, 0.3333, 0.4982], ["N", 0.3333, 0.6667, 0.4982], ["N", 0.3333, 0.1667, 0.4982], ["N", 0.5, 0.5, 0.4982], ["N", 0.6667, 0.8333, 0.4982], ["N", 0.5, 0.0, 0.4982], ["N", 0.6667, 0.3333, 0.4982], ["N", 0.8333, 0.6667, 0.4982], ["N", 0.8333, 0.1667, 0.4982], ["Ga", 0.0, 0.5, 0.4589], ["Ga", 0.1667, 0.8333, 0.4589], ["Ga", 0.0, 0.0, 0.4589], ["Ga", 0.1667, 0.3333, 0.4589], ["Ga", 0.3333, 0.6667, 0.4589], ["Ga", 0.3333, 0.1667, 0.4589], ["Ga", 0.5, 0.5, 0.4589], ["Ga", 0.6667, 0.8333, 0.4589], ["Ga", 0.5, 0.0, 0.4589], ["Ga", 0.6667, 0.3333, 0.4589], ["Ga", 0.8333, 0.6667, 0.4589], ["Ga", 0.8333, 0.1667, 0.4589], ["N", 0.1667, 0.6667, 0.4461], ["N", 0.3333, 1.0, 0.4461], ["N", 0.1667, 0.1667, 0.4461], ["N", 0.3333, 0.5, 0.4461], ["N", 0.5, 0.8333, 0.4461], ["N", 0.5, 0.3333, 0.4461], ["N", 0.6667, 0.6667, 0.4461], ["N", 0.8333, 1.0, 0.4461], ["N", 0.6667, 0.1667, 0.4461], ["N", 0.8333, 0.5, 0.4461], ["N", 0.0, 0.8333, 0.4461], ["N", 1.0, 0.3333, 0.4461], ["Ga", 0.1667, 0.6667, 0.4068], ["Ga", 0.3333, 1.0, 0.4068], ["Ga", 0.1667, 0.1667, 0.4068], ["Ga", 0.3333, 0.5, 0.4068], ["Ga", 0.5, 0.8333, 0.4068], ["Ga", 0.5, 0.3333, 0.4068], ["Ga", 0.6667, 0.6667, 0.4068], ["Ga", 0.8333, 1.0, 0.4068], ["Ga", 0.6667, 0.1667, 0.4068], ["Ga", 0.8333, 0.5, 0.4068], ["Ga", 0.0, 0.8333, 0.4068], ["Ga", 1.0, 0.3333, 0.4068], ["N", 0.0, 0.5, 0.3939], ["N", 0.1667, 0.8333, 0.3939], ["N", 0.0, 0.0, 0.3939], ["N", 0.1667, 0.3333, 0.3939], ["N", 0.3333, 0.6667, 0.3939], ["N", 0.3333, 0.1667, 0.3939], ["N", 0.5, 0.5, 0.3939], ["N", 0.6667, 0.8333, 0.3939], ["N", 0.5, 0.0, 0.3939], ["N", 0.6667, 0.3333, 0.3939], ["N", 0.8333, 0.6667, 0.3939], ["N", 0.8333, 0.1667, 0.3939], ["Ga", 0.0, 0.5, 0.3547], ["Ga", 0.1667, 0.8333, 0.3547], ["Ga", 0.0, 0.0, 0.3547], ["Ga", 0.1667, 0.3333, 0.3547], ["Ga", 0.3333, 0.6667, 0.3547], ["Ga", 0.3333, 0.1667, 0.3547], ["Ga", 0.5, 0.5, 0.3547], ["Ga", 0.6667, 0.8333, 0.3547], ["Ga", 0.5, 0.0, 0.3547], ["Ga", 0.6667, 0.3333, 0.3547], ["Ga", 0.8333, 0.6667, 0.3547], ["Ga", 0.8333, 0.1667, 0.3547], ["N", 0.1667, 0.6667, 0.3418], ["N", 0.3333, 1.0, 0.3418], ["N", 0.1667, 0.1667, 0.3418], ["N", 0.3333, 0.5, 0.3418], ["N", 0.5, 0.8333, 0.3418], ["N", 0.5, 0.3333, 0.3418], ["N", 0.6667, 0.6667, 0.3418], ["N", 0.8333, 1.0, 0.3418], ["N", 0.6667, 0.1667, 0.3418], ["N", 0.8333, 0.5, 0.3418], ["N", 0.0, 0.8333, 0.3418], ["N", 1.0, 0.3333, 0.3418], ["H", 0.3333, 1.0, 0.3213], ["H", 0.1667, 0.1667, 0.3213], ["H", 0.3333, 0.5, 0.3213], ["H", 0.5, 0.8333, 0.3213], ["H", 0.6667, 0.6667, 0.3213], ["H", 0.6667, 0.1667, 0.3213], ["H", 0.8333, 0.5, 0.3213], ["H", 0.0, 0.8333, 0.3213], ["H", 1.0, 0.3333, 0.3213], ["Ga", 0.9992, 0.5008, 0.9976], ["Ga", 0.1652, 0.837, 0.9973], ["Ga", 0.003, 0.0039, 0.0008], ["Ga", 0.1687, 0.3336, 0.0001], ["Ga", 0.3363, 0.6682, 0.0001], ["Ga", 0.3342, 0.1674, 0.0002], ["Ga", 0.4991, 0.4981, 0.0008], ["Ga", 0.6727, 0.8357, 0.0019], ["Ga", 0.5018, 0.9995, 0.0004], ["Ga", 0.6657, 0.3317, 0.0027], ["Ga", 0.8289, 0.6644, 0.0008], ["Ga", 0.8303, 0.1626, 0.9996], ["N", 0.1667, 0.6694, 0.0106], ["N", 0.333, 0.9985, 0.0121], ["N", 0.1701, 0.1694, 0.0136], ["N", 0.3327, 0.5016, 0.0131], ["N", 0.5027, 0.8339, 0.0129], ["N", 0.4989, 0.3325, 0.0141], ["N", 0.6637, 0.6651, 0.0139], ["N", 0.8385, 0.0035, 0.014], ["N", 0.6675, 0.1644, 0.014], ["N", 0.8351, 0.5002, 0.0126], ["N", 0.9985, 0.8327, 0.0122], ["N", 0.9991, 0.3334, 0.0108], ["Ga", 0.1664, 0.6675, 0.051], ["Ga", 0.333, 0.9996, 0.0516], ["Ga", 0.1675, 0.1673, 0.0523], ["Ga", 0.3333, 0.5002, 0.0521], ["Ga", 0.5003, 0.8335, 0.0521], ["Ga", 0.4992, 0.333, 0.0526], ["Ga", 0.666, 0.6662, 0.0526], ["Ga", 0.8346, 0.0011, 0.0526], ["Ga", 0.6668, 0.1657, 0.0525], ["Ga", 0.8342, 0.5003, 0.052], ["Ga", 0.0003, 0.8335, 0.0517], ["Ga", 0.9997, 0.3333, 0.0512], ["N", 0.0, 0.5, 0.065], ["N", 0.1667, 0.8333, 0.065], ["N", 0.0, 0.0, 0.065], ["N", 0.1667, 0.3333, 0.065], ["N", 0.3333, 0.6667, 0.065], ["N", 0.3333, 0.1667, 0.065], ["N", 0.5, 0.5, 0.065], ["N", 0.6667, 0.8333, 0.065], ["N", 0.5, 0.0, 0.065], ["N", 0.6667, 0.3333, 0.065], ["N", 0.8333, 0.6667, 0.065], ["N", 0.8333, 0.1667, 0.065], ["Ga", 0.0, 0.5, 0.1043], ["Ga", 0.1667, 0.8333, 0.1043], ["Ga", 0.0, 0.0, 0.1043], ["Ga", 0.1667, 0.3333, 0.1043], ["Ga", 0.3333, 0.6667, 0.1043], ["Ga", 0.3333, 0.1667, 0.1043], ["Ga", 0.5, 0.5, 0.1043], ["Ga", 0.6667, 0.8333, 0.1043], ["Ga", 0.5, 0.0, 0.1043], ["Ga", 0.6667, 0.3333, 0.1043], ["Ga", 0.8333, 0.6667, 0.1043], ["Ga", 0.8333, 0.1667, 0.1043], ["N", 0.1667, 0.6667, 0.1171], ["N", 0.3333, 1.0, 0.1171], ["N", 0.1667, 0.1667, 0.1171], ["N", 0.3333, 0.5, 0.1171], ["N", 0.5, 0.8333, 0.1171], ["N", 0.5, 0.3333, 0.1171], ["N", 0.6667, 0.6667, 0.1171], ["N", 0.8333, 1.0, 0.1171], ["N", 0.6667, 0.1667, 0.1171], ["N", 0.8333, 0.5, 0.1171], ["N", 0.0, 0.8333, 0.1171], ["N", 1.0, 0.3333, 0.1171], ["Ga", 0.1667, 0.6667, 0.1564], ["Ga", 0.3333, 1.0, 0.1564], ["Ga", 0.1667, 0.1667, 0.1564], ["Ga", 0.3333, 0.5, 0.1564], ["Ga", 0.5, 0.8333, 0.1564], ["Ga", 0.5, 0.3333, 0.1564], ["Ga", 0.6667, 0.6667, 0.1564], ["Ga", 0.8333, 1.0, 0.1564], ["Ga", 0.6667, 0.1667, 0.1564], ["Ga", 0.8333, 0.5, 0.1564], ["Ga", 0.0, 0.8333, 0.1564], ["Ga", 1.0, 0.3333, 0.1564], ["N", 0.0, 0.5, 0.1692], ["N", 0.1667, 0.8333, 0.1692], ["N", 0.0, 0.0, 0.1692], ["N", 0.1667, 0.3333, 0.1692], ["N", 0.3333, 0.6667, 0.1692], ["N", 0.3333, 0.1667, 0.1692], ["N", 0.5, 0.5, 0.1692], ["N", 0.6667, 0.8333, 0.1692], ["N", 0.5, 0.0, 0.1692], ["N", 0.6667, 0.3333, 0.1692], ["N", 0.8333, 0.6667, 0.1692], ["N", 0.8333, 0.1667, 0.1692], ["Ga", 0.0, 0.5, 0.2085], ["Ga", 0.1667, 0.8333, 0.2085], ["Ga", 0.0, 0.0, 0.2085], ["Ga", 0.1667, 0.3333, 0.2085], ["Ga", 0.3333, 0.6667, 0.2085], ["Ga", 0.3333, 0.1667, 0.2085], ["Ga", 0.5, 0.5, 0.2085], ["Ga", 0.6667, 0.8333, 0.2085], ["Ga", 0.5, 0.0, 0.2085], ["Ga", 0.6667, 0.3333, 0.2085], ["Ga", 0.8333, 0.6667, 0.2085], ["Ga", 0.8333, 0.1667, 0.2085], ["N", 0.1667, 0.6667, 0.2214], ["N", 0.3333, 1.0, 0.2214], ["N", 0.1667, 0.1667, 0.2214], ["N", 0.3333, 0.5, 0.2214], ["N", 0.5, 0.8333, 0.2214], ["N", 0.5, 0.3333, 0.2214], ["N", 0.6667, 0.6667, 0.2214], ["N", 0.8333, 1.0, 0.2214], ["N", 0.6667, 0.1667, 0.2214], ["N", 0.8333, 0.5, 0.2214], ["N", 0.0, 0.8333, 0.2214], ["N", 1.0, 0.3333, 0.2214], ["H", 0.3333, 1.0, 0.2419], ["H", 0.1667, 0.1667, 0.2419], ["H", 0.3333, 0.5, 0.2419], ["H", 0.5, 0.8333, 0.2419], ["H", 0.6667, 0.6667, 0.2419], ["H", 0.6667, 0.1667, 0.2419], ["H", 0.8333, 0.5, 0.2419], ["H", 0.0, 0.8333, 0.2419], ["H", 1.0, 0.3333, 0.2419], ["O", 0.6687, 0.5952, 0.91], ["Nb", 0.9818, 0.3378, 0.6179], ["Nb", 0.8653, 0.4899, 0.7776], ["O", 0.7486, 0.4973, 0.7451], ["Nb", 0.1746, 0.0086, 0.6149], ["O", 0.8059, 0.2727, 0.6456], ["O", 0.3527, 0.7472, 0.6568], ["O", 0.8253, 0.227, 0.8555], ["O", 0.7199, 0.2877, 0.778], ["O", 0.5048, 0.07, 0.8741], ["O", 0.5213, 0.0411, 0.5981], ["Nb", 0.945, 0.4937, 0.6675], ["O", 0.5894, 0.7759, 0.926], ["O", 0.9274, 0.0468, 0.8638], ["O", 0.9331, 0.4278, 0.8073], ["Nb", 0.1544, 0.1318, 0.8737], ["Nb", 0.7983, 0.2425, 0.8173], ["O", 0.4761, 0.2728, 0.7707], ["O", 0.6032, 0.9643, 0.6416], ["O", 0.4024, 0.112, 0.8219], ["O", 0.0922, 0.948, 0.8475], ["O", 0.2272, 0.977, 0.7379], ["O", 0.0991, 0.9564, 0.8957], ["O", 0.214, 0.1771, 0.9204], ["O", 0.1245, 0.8065, 0.787], ["Nb", 0.126, 0.9898, 0.9385], ["O", 0.6421, 0.5005, 0.6536], ["O", 0.1522, 0.8658, 0.9604], ["O", 0.4506, 0.8637, 0.9107], ["O", 0.1214, 0.5968, 0.6893], ["O", 0.6787, 0.6423, 0.6976], ["O", 0.3881, 0.3151, 0.668], ["O", 0.5053, 0.17, 0.6479], ["Nb", 0.5119, 0.1356, 0.7909], ["O", 0.6339, 0.2896, 0.9673], ["O", 0.3878, 0.5755, 0.6942], ["O", 0.9036, 0.1542, 0.807], ["O", 0.9995, 0.481, 0.5973], ["O", 0.6302, 0.0752, 0.8075], ["O", 0.9523, 0.6862, 0.6796], ["Nb", 0.3161, 0.6981, 0.6913], ["O", 0.2673, 0.8455, 0.8759], ["O", 0.1972, 0.337, 0.9634], ["Nb", 0.5089, 0.5094, 0.6776], ["Nb", 0.9856, 0.8005, 0.813], ["O", 0.9163, 0.8617, 0.9284], ["O", 0.0612, 0.4245, 0.6508], ["O", 0.0156, 0.5656, 0.7563], ["O", 0.3474, 0.2125, 0.8687], ["O", 0.6559, 0.3017, 0.8284], ["O", 0.8261, 0.6617, 0.599], ["O", 0.3424, 0.0229, 0.9187], ["Si", 0.6481, 0.4413, 0.9062], ["O", 0.1494, 0.1986, 0.8379], ["O", 0.1783, 0.8585, 0.5998], ["Nb", 0.9768, 0.5101, 0.9234], ["O", 0.3155, 0.1573, 0.5978], ["O", 0.3674, 0.0849, 0.6938], ["O", 0.7953, 0.046, 0.911], ["O", 0.8515, 0.849, 0.8237], ["Nb", 0.5752, 0.3341, 0.7387], ["O", 0.261, 0.7698, 0.7306], ["Nb", 0.6979, 0.5045, 0.6176], ["Nb", 0.6351, 0.1345, 0.6279], ["O", 0.9919, 0.5056, 0.9603], ["O", 0.5431, 0.4918, 0.5997], ["O", 0.5065, 0.9962, 0.9629], ["O", 0.5119, 0.6341, 0.6481], ["O", 0.0431, 0.0395, 0.9647], ["O", 0.8128, 0.175, 0.6008], ["O", 0.4822, 0.4702, 0.9645], ["Nb", 0.831, 0.6202, 0.7069], ["O", 0.4614, 0.895, 0.7023], ["O", 0.9948, 0.6681, 0.9004], ["O", 0.7896, 0.1196, 0.9634], ["O", 0.5058, 0.3248, 0.9225], ["O", 0.1881, 0.6144, 0.9174], ["O", 0.0164, 0.999, 0.6005], ["Nb", 0.3709, 0.6711, 0.9267], ["O", 0.2251, 0.0555, 0.6514], ["O", 0.1016, 0.2606, 0.8872], ["O", 0.7869, 0.6492, 0.9649], ["O", 0.9547, 0.7523, 0.7333], ["Nb", 0.7408, 0.734, 0.9382], ["O", 0.5, 0.3961, 0.7141], ["Nb", 0.9837, 0.055, 0.8222], ["O", 0.3364, 0.1614, 0.9625], ["Nb", 0.6638, 0.9881, 0.94], ["O", 0.0063, 0.6932, 0.8418], ["O", 0.0611, 0.9956, 0.7965], ["O", 0.3581, 0.6898, 0.6019], ["Nb", 0.5115, 0.2168, 0.8541], ["O", 0.436, 0.9993, 0.7656], ["Nb", 0.4031, 0.9958, 0.7231], ["Si", 0.3758, 0.1611, 0.6655], ["O", 0.3614, 0.498, 0.9174], ["O", 0.8076, 0.4394, 0.6965], ["Nb", 0.5019, 0.7689, 0.627], ["O", 0.7806, 0.4438, 0.9205], ["O", 0.1132, 0.3049, 0.6007], ["O", 0.6409, 0.8156, 0.6011], ["O", 0.3572, 0.6755, 0.9629], ["Nb", 0.5109, 0.1686, 0.9428], ["Nb", 0.1251, 0.7919, 0.7494], ["Nb", 0.9041, 0.1812, 0.8848], ["O", 0.576, 0.1738, 0.7269], ["Nb", 0.0818, 0.8001, 0.8732], ["O", 0.6258, 0.1332, 0.9216], ["Nb", 0.3354, 0.3515, 0.9409], ["Si", 0.3936, 0.9547, 0.8957], ["O", 0.7085, 0.8568, 0.9657], ["O", 0.6246, 0.3826, 0.8759], ["O", 0.9504, 0.3497, 0.9069], ["O", 0.6778, 0.3376, 0.6012], ["O", 0.8486, 0.6325, 0.795], ["O", 0.8862, 0.5374, 0.6378]]}, "definitions": "The barrier for holes is the channel's valence edge less the insulator's, and that for electrons is the insulator's conduction edge less the channel's. By our own rule, the glass's valence edge passes over one filled level for every 20 anions, which in oxides usually puts it 0.2 to 0.7 eV under the highest, and with nitrogen can put it further. Its conduction edge passes over up to as many empty levels that are spread over fewer than ten atoms.", "run_times": ["r²SCAN and HSE06 on the channel's crystal (4 atoms): 11 s on 16 vCPUs (Intel Xeon).", "melt, quench and vibrations of the glass with PET-MAD, 6 runs (100 atoms): 766 to 1,734 s each on 4 vCPUs (AMD EPYC, Intel Xeon).", "r²SCAN relaxation of the glass in the DFT code, 6 runs (100 atoms): 225 to 1,044 s each on 16 vCPUs (AMD EPYC, Intel Xeon).", "levels of the glass in the DFT code, once with HSE06 and twice with dielectric-dependent PBE0, 6 runs (100 atoms): 267 to 774 s each on 16 vCPUs (AMD EPYC, Intel Xeon).", "melt and quench of the insulator on the channel with PET-MAD, 10 runs (284 atoms): 726 to 4,429 s each on 16 vCPUs (AMD EPYC, Intel Xeon).", "r²SCAN relaxation of the stack in the DFT code, 10 runs (374 atoms): 495 to 721 s each on 16 vCPUs (AMD EPYC)."]}